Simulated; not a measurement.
{"formula": "FeSnF6·6H2O", "space_group": "R-3", "property": "refractive index and optical absorption", "method": {"name": "r²SCAN+U+rVV10 by independent particles, moved to HSE06's gap, without excitons, local fields, phonons or spin–orbit coupling", "program": "dft", "known_error": "We have no test on magnets, and in our tests on 54 other crystals with direct gaps over 1.2 eV, it missed the refractive index measured below the gap by 3% on average."}, "notes": ["In a magnet one shift for all transitions is crude, and those within an ion's own shell, which colour many such crystals, are missing.", "The onsets share the error of HSE06's gap. In our tests on 44 magnetic insulators of 3d metals, HSE06 missed the measured gap, mostly an edge of absorption, by 0.7 eV on average, and was usually too wide.", "The remaining notes are on the crystal's structure and ground state.", "In our tests on oxides, the gap in r²SCAN with a U missed measured ones by 0.5 eV on average, and was about as often too wide as too narrow.", "r²SCAN+U+rVV10 can choose the wrong magnetic order, or give one to a crystal that really has none."], "caution": "The crystal's structure or ground state is in some doubt; see the notes after the results.", "values": {"refractive_index_at_long_wavelengths": 1.42, "electronic_permittivity": 2.03, "refractive_index_at_589_nm": 1.43, "refractive_index_at_589_nm_by_polarisation": {"across c": 1.42, "along c": 1.45}, "birefringence_at_long_wavelengths": 0.03, "birefringence_at_589_nm": 0.031, "abbe_number": null, "onset_of_direct_absorption_at_1_per_μm_eV": 5.81, "onset_above_band_gap_eV": 3.22, "onset_of_direct_absorption_at_10_per_μm_eV": 7.86, "direct_absorption_at_589_nm_per_μm": 0, "efficiency_of_an_ideal_solar_cell_0.5_μm_thick_by_direct_absorption_percent": 0.7}, "structure": {"cell": {"a": 9.559, "c": 10.088}, "sites": [["Fe", "3a", 0, 0, 0], ["Sn", "3b", 0, 0, 0.5], ["O", "18f", -0.0015, 0.1832, 0.1161], ["H", "18f", -0.004, 0.1792, 0.2124], ["H", "18f", 0.0368, 0.4306, 0.758], ["F", "18f", -0.0046, 0.8297, 0.6136]], "relaxed_in": "r²SCAN+U+rVV10 (U = 2.5 eV on Fe)", "starting_structure": "a measured one from the Crystallography Open Database"}, "ground_state": {"method": "r²SCAN+U+rVV10", "program": "dft", "energy_above_hull_meV_per_atom": 1, "magnetic_order": "ferromagnetic", "kind_of_order_is_decided_in_this_method": false}, "notes_on_the_results": {"notes": ["Every transition is moved up by 0.68 eV, which makes the least direct gap 2.62 eV, as in HSE06. The band gap in HSE06 is 2.59 eV, and without a phonon or the flip of a spin nothing is absorbed between the two.", "The transition across r²SCAN+U+rVV10's least direct gap, at Γ, is forbidden or nearly so: its Kane energy 2|p|²/m is under 0.01 eV. No transition at that point up to 3.0 eV higher has a mean Kane energy of 1 eV.", "Direct absorption that is under 1 per μm, but can still matter in a thick piece, begins at the least direct gap of 2.62 eV.", "Some polarisation reaches 1 per μm at 5.79 eV, and at 6.32 eV all of them do, a spread of 0.53 eV. By axis, it is first reached at 5.79 eV across c and 6.32 eV along c.", "Up to 10 eV, the mean ε₂, smoothed by 0.1 eV, has a peak of 1.7 at 8.6 eV.", "The mean index rises by 0.0072 from 656 to 486 nm, for an Abbe number of 60.2, which doesn't count, since the crystal absorbs at or near those wavelengths.", "Sunlight (AM1.5G) offers 5.1 mA/cm² above the band gap of 2.59 eV, of which a film 500 nm thick on a mirror, with no reflection at its front, absorbs 0.3. With only the radiative loss of a perfect absorber with that gap, a film's efficiency would be 0.7%.", "The remaining notes are on the crystal's structure and ground state.", "Its volume ends 6% smaller than in the measured structure from which it began. The calculation leaves out thermal and zero-point expansion.", "The magnetic order is undecided, since the lowest states are too close to rank with confidence."]}, "run_times": {"this_property": ["HSE06 single point with band energies (26 atoms, 32 k-points, bands at 1 k-point, spin-polarised): 25 s on 16 vCPUs (AMD EPYC).", "r²SCAN+U+rVV10 single point with independent-particle optics (26 atoms, 160 k-points, 132 bands, k·p interpolation between the k-points, spin-polarised): 53 s on 16 vCPUs (Intel Xeon).", "r²SCAN+U+rVV10 single point with independent-particle optics (26 atoms, 160 k-points, 1 k-point for the optics, 40 empty bands, spin-polarised): 64 s on 16 vCPUs (Intel Xeon).", "Together these used 38 vCPU-minutes."]}}